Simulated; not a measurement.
{"material": "amorphous SiO₂/largely crystalline HfO₂ with an oxide layer of 75% Mo and 25% Tc", "family": "dipole layers between amorphous silica and largely crystalline hafnia", "design": {"dopant": "Tc", "codopant": "Mo", "share": 75}, "added_cations_1e14_per_cm2": {"Mo": 5.44, "Tc": 1.81}, "method": "Learned potentials made this structure. NEP89 quenched the two films, and PET-MAD relaxed them, and then, with every mass set to 25 u, melted the middle of the stack at 5000 K, held it at 3200 K for 4.5 ps, cooled it to 1400 K in 9 ps and then to 100 K, and relaxed it. r²SCAN at 500 eV (PAW, Γ point, dipole correction) then relaxed it for up to 12 steps, towards 0.12 eV/Å. Atoms tagged 0 stayed where the potentials put them, and those tagged 2 moved as one body. The undoped stacks' and crystalline oxides' values were calculated beforehand in the DFT code, with the same PAW files. A threshold shift is the vacuum step of a blank, which is the same stack with a layer of HfO₂, less this stack's. In trials with Tc alone, no chain of bonds joined the silica to the hafnia in 8 of 11 cells. The shift of such a cell is that of two separate faces with the oxide between them, and not of a bonded gate stack.", "check_against_measurements": "This method missed its check: for six elements, differences between mean shifts were 0.32 V off, where 0.25 was allowed and predicting no change gives 0.44. That supports a large change's direction, and not its size. The other quantities are unchecked. No measured shift was compared for Mo. No measured shift was compared for Tc.", "limits": "There is no silicon channel, gate metal or fixed charge, and the layer was put at the interface by hand. The potentials have no explicit long-range electrostatics. PET-MAD's energies favour large dipoles more than r²SCAN's do, so it probably exaggerates differences between layers. The slab's free faces can set its gap. The melt's height is fixed by an assumed volume for each oxide, which the added thickness mostly repeats.", "note": "This is one small glass. Its step scatters from glass to glass by 0.6 to 1.2 V, depending on the layer, so only the mean of many is a prediction. A state's shares are as the DFT code divides it among the atoms, and another division would give other shares.", "zero_of_the_shifts": "The blank only adds HfO₂ to HfO₂, which should shift nothing, yet its vacuum step lies 0.26 ± 0.05 V from that of the stack with no layer, for an unknown cause. So the zero of these shifts is unsure by about that much, and those from the blank were mostly more negative than the measured ones.", "r2SCAN": {"vacuum_step_hafnia_less_silica_eV": -0.902, "slab_gap_eV": 1.692, "highest_filled_state_shares": {"O": 0.95, "Si": 0.0, "Hf": 0.05, "Tc": 0.0, "Mo": 0.0}, "lowest_empty_state_shares": {"O": 0.4, "Si": 0.0, "Hf": 0.01, "Tc": 0.16, "Mo": 0.43}, "threshold_shift_V": -0.686, "largest_force_left_eV_per_angstrom": 0.356, "dopants": {"Mo": {"effective_coordination_number": 3.73, "oxygen_bond_angstrom": 1.778, "share_of_its_oxygens_on_Si": 0.09, "share_of_its_oxygens_on_Hf": 0.3}, "Tc": {"effective_coordination_number": 3.93, "oxygen_bond_angstrom": 1.71, "share_of_its_oxygens_on_Si": 0.0, "share_of_its_oxygens_on_Hf": 0.25}}, "Si_O_Si_bridges": 46, "oxygens_on_one_Si": 3, "O_O_bonds": 0}, "structure_from_the_learned_potentials": {"cell_angstrom": [10.5, 10.5, 31.0], "elements": "O Si O O Si O O O O O O O Si Si O O Si Si O O Si O O O O O O Si Si O Si Si O Si Si Si O Si O O O Si Si O O O O O Si Si O O Si Si O O O O O O Si O O O O Si O O O O Si O O O O Hf O O Hf O O O O O O O Hf O O O O O O Hf O O O O Hf O O O Hf Hf O O Hf Hf O O O O O O O O Hf O Hf O Hf Hf O Hf O Hf O Hf O Hf Hf O Hf O O Hf O Hf Hf O O Hf O Hf O O Tc O O O O Mo O O O Mo O O O O O O O O O Mo O O O Tc Mo O Mo O O Mo O", "tags": "111010100010011100000100100111111011000101011111000100100001010010110010122222112211112221212122112212111122211111121222122221212111212122211211111111111111111111111111111111111", "positions_angstrom": [[1.396, 3.856, 11.78], [1.942, 8.003, 11.697], [10.215, 4.256, 9.686], [10.174, 3.996, 5.071], [5.882, 1.683, 11.532], [6.128, 1.006, 5.549], [5.579, 1.62, 9.933], [4.032, 7.667, 8.173], [0.287, 7.834, 7.387], [8.171, 8.088, 7.737], [0.071, 7.4, 18.266], [9.475, 1.37, 5.463], [5.433, 10.312, 6.444], [3.039, 4.044, 9.292], [9.792, 8.468, 9.709], [8.968, 10.189, 11.453], [9.619, 8.668, 8.137], [2.504, 10.096, 6.705], [2.319, 4.42, 5.45], [2.261, 8.677, 5.903], [0.765, 8.012, 5.843], [6.868, 6.945, 9.811], [1.303, 0.606, 6.332], [10.314, 9.224, 5.232], [8.359, 7.623, 11.809], [5.412, 8.695, 6.126], [7.575, 3.194, 5.373], [2.174, 4.992, 12.667], [4.637, 9.366, 11.687], [3.614, 4.916, 10.396], [6.829, 7.11, 11.433], [8.715, 1.166, 10.872], [10.145, 1.972, 10.884], [4.936, 7.294, 6.868], [5.289, 4.561, 12.721], [0.627, 3.216, 10.529], [6.409, 2.52, 7.676], [6.594, 1.3, 8.737], [6.242, 6.45, 7.316], [4.587, 0.719, 18.614], [8.523, 5.543, 8.295], [9.502, 8.678, 11.292], [10.264, 0.127, 6.116], [8.088, 1.136, 9.351], [1.335, 4.83, 14.08], [3.196, 8.869, 12.327], [6.269, 5.716, 12.111], [5.805, 8.268, 11.936], [9.132, 2.937, 5.78], [0.816, 5.0, 5.704], [6.099, 10.469, 7.926], [2.197, 7.965, 10.089], [6.217, 2.586, 6.05], [9.75, 4.507, 8.169], [1.848, 6.488, 12.187], [9.269, 3.171, 7.384], [0.504, 5.069, 7.302], [4.152, 6.164, 5.992], [0.719, 6.55, 5.139], [4.392, 9.422, 10.085], [3.755, 4.588, 6.223], [3.743, 4.941, 13.005], [2.544, 9.824, 8.297], [3.454, 4.271, 7.786], [0.453, 8.591, 12.021], [7.463, 6.754, 8.308], [1.892, 2.919, 9.466], [7.5, 1.755, 11.774], [3.888, 0.28, 6.303], [4.923, 3.544, 5.724], [3.294, 8.694, 9.168], [9.679, 10.195, 7.579], [3.889, 0.589, 22.259], [2.753, 2.434, 23.909], [0.027, 2.426, 24.103], [4.157, 7.676, 24.399], [2.785, 0.677, 25.86], [8.037, 0.678, 25.86], [10.381, 4.084, 20.564], [9.344, 3.886, 15.287], [0.021, 5.923, 24.108], [8.031, 4.177, 25.874], [9.175, 5.876, 20.33], [6.388, 5.905, 20.312], [9.325, 9.395, 20.308], [3.87, 7.7, 22.25], [9.404, 4.173, 24.399], [2.781, 4.175, 25.869], [0.346, 0.671, 25.918], [6.213, 1.243, 14.493], [2.744, 5.92, 23.912], [8.71, 9.08, 17.057], [7.994, 5.92, 23.913], [7.756, 5.898, 21.805], [8.004, 2.436, 23.913], [0.028, 9.421, 24.1], [7.096, 0.693, 17.786], [2.67, 5.154, 17.716], [1.495, 2.425, 25.491], [8.034, 7.674, 25.864], [3.899, 9.377, 20.285], [5.592, 7.68, 25.929], [5.27, 7.66, 20.548], [2.525, 9.467, 21.777], [1.354, 4.263, 21.968], [9.137, 4.15, 22.255], [4.157, 4.177, 24.398], [6.746, 2.429, 25.496], [5.274, 9.425, 24.107], [9.88, 0.821, 18.339], [9.173, 0.673, 22.211], [5.806, 4.089, 14.216], [1.336, 7.771, 21.674], [3.846, 4.285, 22.292], [5.064, 4.073, 18.56], [0.342, 7.674, 25.924], [5.086, 4.275, 20.631], [5.597, 0.677, 25.921], [9.409, 7.672, 24.396], [5.59, 4.177, 25.927], [7.82, 9.42, 21.783], [4.163, 0.679, 24.395], [2.782, 7.674, 25.866], [6.741, 5.926, 25.499], [5.278, 2.43, 24.106], [7.769, 2.405, 21.796], [5.27, 5.928, 24.112], [10.432, 0.761, 20.514], [2.751, 9.424, 23.91], [2.53, 5.987, 21.775], [10.275, 7.589, 20.397], [6.657, 0.728, 22.044], [1.494, 9.421, 25.491], [3.07, 8.843, 17.524], [8.003, 9.424, 23.911], [2.469, 2.452, 21.821], [0.34, 4.172, 25.925], [9.414, 0.673, 24.393], [6.744, 9.426, 25.493], [3.639, 2.068, 14.015], [2.057, 0.832, 17.42], [1.49, 5.921, 25.495], [6.653, 7.674, 22.063], [5.168, 0.605, 20.623], [1.343, 0.638, 22.042], [0.457, 8.788, 15.772], [6.266, 7.156, 16.922], [6.606, 4.071, 21.983], [5.151, 0.345, 12.13], [0.105, 4.131, 18.397], [8.957, 1.063, 15.739], [1.077, 5.553, 18.049], [0.466, 6.004, 16.339], [7.955, 6.703, 17.107], [5.546, 7.662, 18.447], [5.074, 2.454, 14.812], [1.5, 9.946, 19.798], [5.302, 3.119, 11.957], [4.648, 2.315, 16.622], [9.15, 7.643, 22.201], [3.967, 2.459, 20.547], [1.195, 5.889, 19.987], [5.39, 5.866, 16.311], [9.325, 4.897, 12.786], [3.895, 5.972, 20.344], [9.995, 5.104, 14.321], [6.392, 2.292, 19.938], [6.17, 8.426, 15.824], [9.126, 2.44, 20.321], [8.671, 0.343, 17.205], [2.901, 10.268, 18.416], [6.419, 9.442, 20.314], [9.903, 7.651, 16.388], [7.164, 3.169, 17.216], [9.304, 6.868, 14.809], [5.827, 2.578, 18.047], [1.133, 2.424, 20.269]]}, "structure_after_r2SCAN": {"cell_angstrom": [10.5, 10.5, 31.0], "elements": "O Si O O Si O O O O O O O Si Si O O Si Si O O Si O O O O O O Si Si O Si Si O Si Si Si O Si O O O Si Si O O O O O Si Si O O Si Si O O O O O O Si O O O O Si O O O O Si O O O O Hf O O Hf O O O O O O O Hf O O O O O O Hf O O O O Hf O O O Hf Hf O O Hf Hf O O O O O O O O Hf O Hf O Hf Hf O Hf O Hf O Hf O Hf Hf O Hf O O Hf O Hf Hf O O Hf O Hf O O Tc O O O O Mo O O O Mo O O O O O O O O O Mo O O O Tc Mo O Mo O O Mo O", "tags": "111010100010011100000100100111111011000101011111000100100001010010110010122222112211112221212122112212111122211111121222122221212111212122211211111111111111111111111111111111111", "positions_angstrom": [[1.319, 3.966, 11.894], [1.976, 8.031, 11.718], [10.227, 4.29, 9.695], [10.174, 3.996, 5.071], [5.92, 1.706, 11.565], [6.128, 1.006, 5.549], [5.61, 1.651, 9.964], [4.032, 7.667, 8.173], [0.287, 7.834, 7.387], [8.171, 8.088, 7.737], [0.808, 7.736, 19.017], [9.475, 1.37, 5.463], [5.433, 10.312, 6.444], [3.06, 4.118, 9.31], [9.805, 8.465, 9.707], [9.017, 10.212, 11.429], [9.619, 8.668, 8.137], [2.504, 10.096, 6.705], [2.319, 4.42, 5.45], [2.261, 8.677, 5.903], [0.765, 8.012, 5.843], [6.874, 6.949, 9.812], [1.303, 0.606, 6.332], [10.314, 9.224, 5.232], [8.365, 7.648, 11.805], [5.412, 8.695, 6.126], [7.575, 3.194, 5.373], [2.201, 5.042, 12.781], [4.656, 9.404, 11.691], [3.653, 4.988, 10.401], [6.835, 7.126, 11.433], [8.744, 1.19, 10.861], [10.16, 2.027, 10.908], [4.936, 7.294, 6.868], [5.348, 4.572, 12.808], [0.636, 3.291, 10.592], [6.409, 2.52, 7.676], [6.594, 1.3, 8.737], [6.242, 6.45, 7.316], [5.323, 1.095, 19.355], [8.523, 5.543, 8.295], [9.52, 8.689, 11.285], [10.264, 0.127, 6.116], [8.097, 1.145, 9.349], [1.464, 4.967, 14.263], [3.212, 8.93, 12.335], [6.266, 5.741, 12.113], [5.817, 8.297, 11.92], [9.132, 2.937, 5.78], [0.816, 5.0, 5.704], [6.099, 10.469, 7.926], [2.233, 7.964, 10.115], [6.217, 2.586, 6.05], [9.75, 4.507, 8.169], [1.943, 6.542, 12.286], [9.269, 3.171, 7.384], [0.504, 5.069, 7.302], [4.152, 6.164, 5.992], [0.719, 6.55, 5.139], [4.398, 9.46, 10.09], [3.755, 4.588, 6.223], [3.775, 4.869, 13.069], [2.544, 9.824, 8.297], [3.454, 4.271, 7.786], [0.469, 8.585, 12.019], [7.463, 6.754, 8.308], [1.928, 2.994, 9.574], [7.539, 1.778, 11.772], [3.888, 0.28, 6.303], [4.923, 3.544, 5.724], [3.309, 8.704, 9.174], [9.679, 10.195, 7.579], [4.65, 0.934, 23.033], [3.492, 2.786, 24.7], [0.766, 2.778, 24.894], [4.896, 8.027, 25.19], [3.524, 1.029, 26.65], [8.776, 1.03, 26.651], [11.137, 4.43, 21.35], [9.669, 4.379, 15.962], [0.76, 6.274, 24.899], [8.77, 4.529, 26.665], [9.93, 6.222, 21.116], [7.14, 6.253, 21.092], [10.107, 9.751, 21.098], [4.628, 8.051, 23.033], [10.143, 4.525, 25.19], [3.52, 4.526, 26.66], [1.085, 1.023, 26.709], [6.908, 1.53, 14.625], [3.483, 6.272, 24.702], [9.523, 9.501, 17.766], [8.733, 6.272, 24.704], [8.505, 6.233, 22.587], [8.743, 2.788, 24.704], [0.766, 9.773, 24.891], [7.977, 1.158, 18.506], [3.401, 5.485, 18.488], [2.234, 2.777, 26.282], [8.773, 8.025, 26.655], [4.682, 9.72, 21.062], [6.331, 8.032, 26.72], [6.027, 8.012, 21.344], [3.301, 9.83, 22.56], [2.104, 4.634, 22.752], [9.883, 4.499, 23.036], [4.896, 4.529, 25.189], [7.485, 2.78, 26.287], [6.012, 9.777, 24.898], [10.731, 1.178, 19.119], [9.918, 1.017, 23.009], [6.003, 4.277, 14.293], [2.098, 8.136, 22.441], [4.6, 4.642, 23.069], [5.757, 4.33, 19.313], [1.081, 8.026, 26.714], [5.826, 4.624, 21.394], [6.336, 1.029, 26.712], [10.148, 8.023, 25.187], [6.329, 4.529, 26.718], [8.577, 9.773, 22.562], [4.902, 1.03, 25.186], [3.521, 8.025, 26.657], [7.48, 6.278, 26.29], [6.017, 2.781, 24.897], [8.52, 2.744, 22.583], [6.009, 6.28, 24.903], [11.212, 1.11, 21.335], [3.49, 9.776, 24.701], [3.285, 6.344, 22.56], [11.028, 7.929, 21.192], [7.401, 1.066, 22.816], [2.232, 9.773, 26.282], [3.848, 9.184, 18.318], [8.742, 9.776, 24.702], [3.236, 2.809, 22.614], [1.078, 4.524, 26.716], [10.153, 1.025, 25.184], [7.483, 9.777, 26.284], [4.284, 2.072, 14.924], [2.806, 1.157, 18.132], [2.229, 6.273, 26.286], [7.406, 8.024, 22.846], [5.929, 0.955, 21.37], [2.094, 0.986, 22.86], [1.232, 9.098, 16.558], [7.055, 7.474, 17.682], [7.35, 4.402, 22.743], [5.183, 0.374, 12.175], [0.86, 4.456, 19.186], [9.876, 1.504, 16.508], [1.811, 5.884, 18.823], [1.224, 6.328, 17.084], [8.779, 7.128, 17.874], [6.313, 7.94, 19.193], [5.825, 2.663, 15.255], [2.307, 10.353, 20.587], [5.359, 3.113, 12.087], [6.072, 2.698, 17.116], [9.906, 7.988, 22.979], [4.746, 2.803, 21.355], [1.953, 6.25, 20.75], [6.304, 6.114, 17.049], [9.259, 5.375, 13.51], [4.643, 6.321, 21.12], [10.266, 5.484, 14.846], [7.189, 2.603, 20.704], [6.886, 8.736, 16.59], [9.898, 2.771, 21.116], [9.554, 0.753, 17.952], [3.669, 10.64, 19.163], [7.201, 9.778, 21.068], [10.682, 7.943, 17.149], [8.223, 3.816, 18.448], [10.042, 7.279, 15.523], [6.797, 3.014, 18.805], [1.904, 2.778, 21.079]]}, "run_times": ["melt and quench of 2 cells with the learned potential PET-MAD, 64 runs (177 atoms): 2,484 to 8,202 s each on 4 vCPUs (AMD EPYC, Intel Xeon).", "r²SCAN relaxation, 128 runs (177 atoms): 149 to 1,150 s each on 16 vCPUs (AMD EPYC, Intel Xeon).", "HSE06 single point, 4 runs (177 atoms): 838 to 1,922 s each on 16 vCPUs (AMD EPYC, Intel Xeon)."]}